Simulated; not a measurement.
{"material": "amorphous Sb₄₇Te₅₃", "family": "selector and phase-change alloys", "design": {"base": "Te", "second": "Sb", "second_percent": 47, "third": null, "third_percent": 0, "fourth": null, "fourth_percent": 0}, "nominal_atomic_percent": {"Sb": 47.0, "Te": 53.0}, "method": "One cell of this glass, which learned potentials quenched from the melt and DFT then relaxed. One cell's values scatter about the glass's. The melts were cooled under a load, which was chosen to bring six trial glasses near their measured densities. So fast a quench leaves more disorder than a real glass has, and the composition may really crystallise or unmix. VASP then calculated the cells in r²SCAN+rVV10 at one k-point, without spin. A cell counts as relaxed if no force is over 0.15 eV/Å. A learned potential proposes how the ions follow a strain or a field, and directions in which it slides are pinned. That can leave one cell's modulus a fifth too high. The moduli are Voigt's averages, an upper bound. Neighbours are counted within 0.4 Å of the sum of their covalent radii but not across four-membered rings, and their means are over the atoms. The mean bond length averages each kind of bond's median. The formation energy is from the elements' crystals and molecules, whose runs had their own cutoff and k-meshes, with no correction. The electrons' responses are plain r²SCAN's. The spectrum is of independent electrons on a finer mesh, with the empty bands raised by HSE06's shift. Tauc's line is fitted where α is 100,000 to 400,000 per cm. The index is at 1550 nm, from that spectrum alone. The index leaves out the defects' absorption, below the Tauc gap or under 0.25 eV in r²SCAN. A nearly gapless cell's index can be a fifth from the others'.", "check_against_measurements": {"summary": "Against measurements on chalcogenide films and glasses, this method's mean error, and its root-mean-square error in a change, were: density 3% low and 4% (32 cases, and 1 with no value); Young's modulus 14% low and 20% (32 cases); index 7% high and 11% (18 cases); dielectric constant κ 4% high and 24% (8 cases, and 2 with no value); Tauc gap 22% low and 29% (27 cases). Over amorphous materials of all sorts, they were 1% high and 2% for 50 bond lengths, and 1% high and 13% for 53 coordination numbers. Between like materials the Tauc gap did no better than predicting no change. There were too few cases to judge dielectric constant κ. No formation energy or thermal conductivity was compared.", "properties": {"density": {"bar": "met", "least_change_taken_as_resolved": "10%"}, "Young's modulus": {"bar": "missed, with an error in a change of 20%, against a bar of 13% and 44% for predicting no change", "least_change_taken_as_resolved": "22%"}, "refractive index": {"bar": "missed, with an error in a change of 11%, against a bar of 3.5% and 22% for predicting no change", "least_change_taken_as_resolved": "13%"}, "mean bond length": {"bar": "missed, with an error in a change of 2.7% among films, against a bar of 2% and 22% for predicting no change", "least_change_taken_as_resolved": "4%"}, "mean coordination number": {"bar": "missed, with an error in a change of 13% (15% among films), against a bar of 10% and 69% for predicting no change", "least_change_taken_as_resolved": "17%"}}, "failed": {"Tauc gap, between like materials": "an error in a change of 29%, against a bar of 9% and 24% for predicting no change"}}, "atoms_in_the_cell": {"Sb": 48, "Te": 54}, "density_g_per_cm3": 5.873, "youngs_modulus_gpa": 21.066, "mean_coordination": 2.706, "mean_bond_length_angstrom": 2.888, "formation_energy_ev_per_atom": 0.029, "refractive_index": 5.272, "tauc_gap_ev": 0.625, "bulk_modulus_gpa": 18.275, "shear_modulus_gpa": 8.053, "hse06_gap_between_levels_at_gamma_ev": 0.863, "failures": ["It gave no response to a field. Its Born charges missed their sum rule by over 0.1 e an atom, as a stalled run's can, and it is left out."], "structure_from_the_learned_potential": {"cubic_cell_side_angstrom": 15.08, "positions_angstrom": {"Sb": [[10.434, 8.806, 4.508], [1.248, 1.221, 11.269], [0.036, 8.728, 3.173], [14.143, 3.25, 11.174], [13.279, 8.483, 5.422], [7.98, 3.471, 5.143], [2.567, 8.591, 9.96], [7.461, 9.823, 8.247], [3.705, 6.77, 13.469], [10.347, 13.371, 8.3], [5.111, 11.223, 11.394], [6.461, 1.032, 10.917], [5.809, 5.015, 8.892], [3.324, 0.068, 4.507], [13.238, 13.023, 4.392], [2.423, 10.743, 3.713], [4.303, 1.931, 13.742], [5.282, 11.756, 6.797], [12.907, 2.146, 1.819], [8.883, 0.846, 2.196], [12.828, 1.669, 9.029], [1.177, 12.028, 11.388], [5.896, 5.225, 2.178], [2.918, 5.114, 4.99], [1.741, 9.689, 6.392], [13.469, 7.48, 1.14], [11.671, 1.519, 5.109], [12.576, 13.512, 11.922], [0.331, 4.562, 14.205], [2.906, 1.464, 8.842], [9.566, 10.618, 11.65], [7.81, 9.449, 1.686], [6.104, 13.356, 14.648], [13.054, 1.301, 13.005], [0.001, 2.133, 5.885], [2.263, 6.629, 2.671], [10.193, 6.224, 12.289], [4.282, 8.493, 3.889], [13.989, 7.285, 11.609], [8.006, 7.126, 13.99], [7.908, 1.61, 8.462], [4.556, 14.309, 9.604], [2.084, 13.787, 0.359], [11.489, 8.104, 8.205], [11.067, 2.519, 14.708], [0.586, 6.109, 6.362], [10.446, 12.598, 3.723], [8.436, 5.012, 0.831]], "Te": [[6.839, 10.747, 13.578], [1.782, 2.791, 3.768], [9.768, 11.239, 6.282], [9.206, 0.097, 4.985], [14.799, 9.361, 9.89], [8.528, 4.348, 9.197], [9.829, 6.751, 6.337], [3.133, 4.327, 15.024], [6.338, 2.205, 3.259], [2.222, 5.976, 11.069], [5.403, 7.97, 1.03], [6.157, 5.696, 12.408], [7.779, 12.193, 9.846], [14.013, 11.344, 2.043], [10.446, 3.568, 3.257], [8.543, 14.538, 13.039], [8.354, 3.311, 12.246], [14.625, 4.989, 1.989], [10.615, 0.704, 10.51], [14.416, 11.957, 13.496], [7.671, 13.233, 1.907], [0.532, 7.795, 14.445], [1.478, 14.817, 6.729], [7.021, 6.101, 4.637], [4.088, 8.004, 6.741], [12.703, 14.395, 7.001], [11.783, 11.444, 9.841], [3.805, 11.581, 0.648], [2.868, 9.803, 12.585], [14.844, 14.287, 9.957], [13.524, 5.162, 4.846], [3.272, 13.844, 12.408], [0.076, 1.649, 14.94], [11.747, 8.632, 12.888], [4.088, 0.559, 1.154], [12.006, 5.147, 14.235], [9.114, 8.073, 9.84], [5.911, 14.497, 6.977], [4.633, 12.502, 4.136], [9.802, 7.34, 1.857], [1.056, 14.184, 3.067], [13.888, 11.109, 6.38], [2.792, 11.714, 8.163], [5.749, 8.665, 10.269], [12.635, 5.869, 9.414], [10.362, 12.577, 13.753], [11.414, 3.365, 7.24], [7.015, 2.5, 14.621], [7.107, 9.68, 4.352], [11.643, 14.651, 1.466], [11.407, 10.497, 1.713], [0.801, 3.809, 8.028], [4.546, 3.213, 10.765], [5.613, 2.866, 7.011]]}}, "structure_relaxed_by_dft": {"cubic_cell_side_angstrom": 15.327, "positions_angstrom": {"Sb": [[11.561, 8.253, 4.294], [1.08, 1.349, 11.359], [0.381, 8.433, 3.605], [14.052, 3.184, 11.187], [13.926, 8.465, 5.966], [8.168, 3.491, 4.98], [2.395, 8.792, 10.289], [7.746, 10.458, 8.624], [3.771, 7.021, 13.702], [10.503, 13.604, 8.475], [5.285, 11.626, 11.75], [6.427, 1.187, 11.05], [5.741, 5.043, 8.825], [3.354, 15.286, 4.792], [13.519, 13.046, 4.279], [2.399, 10.791, 3.875], [4.24, 2.14, 13.987], [5.196, 11.822, 7.077], [13.213, 2.139, 1.739], [9.078, 0.69, 2.059], [12.941, 1.566, 8.977], [1.202, 12.44, 11.733], [5.92, 5.408, 2.248], [3.263, 4.957, 5.238], [1.807, 9.839, 6.614], [13.88, 7.393, 1.611], [11.703, 1.419, 5.06], [12.815, 13.802, 12.108], [0.322, 4.849, 14.413], [2.941, 1.485, 8.957], [9.699, 10.945, 11.983], [7.876, 9.796, 1.855], [6.253, 13.691, 14.929], [13.012, 1.374, 13.162], [15.241, 2.325, 6.102], [2.656, 6.664, 3.001], [10.172, 6.288, 12.465], [4.458, 8.684, 4.056], [14.035, 7.396, 11.741], [7.994, 7.367, 14.11], [7.85, 1.699, 8.526], [4.556, 14.559, 9.855], [2.124, 14.07, 0.447], [11.504, 8.169, 8.349], [11.183, 2.715, 15.042], [0.983, 6.144, 6.522], [10.845, 12.412, 3.211], [8.345, 5.261, 0.69]], "Te": [[7.027, 11.068, 13.941], [1.913, 2.736, 4.092], [10.152, 10.516, 5.378], [9.217, 0.038, 4.86], [14.967, 9.594, 10.203], [8.49, 4.434, 9.111], [10.345, 6.641, 6.276], [3.099, 4.498, 15.257], [6.392, 2.461, 3.082], [2.093, 6.175, 11.483], [5.571, 8.32, 1.148], [6.04, 6.095, 12.415], [7.991, 12.724, 10.406], [14.718, 11.55, 2.1], [10.639, 3.566, 3.268], [8.782, 14.931, 13.592], [8.476, 3.434, 12.381], [14.973, 4.772, 1.888], [10.741, 0.452, 10.445], [14.656, 12.41, 13.832], [7.582, 13.564, 2.059], [0.39, 7.803, 14.838], [1.476, 15.094, 6.943], [7.32, 6.173, 4.586], [4.197, 8.19, 6.898], [12.74, 14.454, 6.971], [11.849, 11.592, 9.994], [3.935, 11.974, 0.871], [2.988, 10.045, 12.798], [15.061, 14.515, 10.106], [14.116, 5.083, 5.14], [3.16, 14.287, 12.716], [15.205, 1.544, 14.948], [11.832, 8.711, 13.001], [4.064, 0.737, 1.094], [12.035, 5.325, 14.459], [9.074, 8.169, 9.833], [5.89, 14.549, 7.228], [4.661, 12.517, 4.377], [9.767, 7.736, 1.457], [1.128, 14.463, 3.167], [14.153, 11.266, 6.434], [2.677, 11.877, 8.401], [5.825, 9.257, 10.303], [12.711, 5.972, 9.626], [10.566, 12.855, 14.015], [11.341, 3.168, 7.267], [7.041, 2.704, 14.68], [7.427, 9.74, 4.707], [11.773, 14.854, 1.45], [12.156, 10.511, 1.523], [0.871, 3.89, 8.273], [4.56, 3.37, 10.842], [5.642, 2.837, 7.006]]}}, "run_times": ["melt and quench on a learned NEP in LAMMPS, and an anneal on PET-MAD-S 1.6, 6 runs (98 to 102 atoms): 1,184 to 1,367 s each on 4 vCPUs (AMD EPYC).", "r²SCAN+rVV10 relaxation in VASP, 6 runs (98 to 102 atoms): 557 to 2,833 s each on 16 vCPUs (AMD EPYC, Intel Xeon).", "r²SCAN response to a field in VASP, with no result: 126 s on 16 vCPUs (AMD EPYC).", "r²SCAN+rVV10 elastic constants in VASP, 6 runs (98 to 102 atoms): 858 to 1,940 s each on 16 vCPUs (AMD EPYC).", "HSE06 levels in VASP, 4 runs (98 to 102 atoms): 143 to 239 s each on 16 vCPUs (AMD EPYC, Intel Xeon).", "r²SCAN optical spectrum in VASP, 4 runs (98 to 102 atoms): 782 to 979 s each on 16 vCPUs (AMD EPYC).", "r²SCAN response to a field in VASP, 3 runs (98 to 102 atoms): 2,809 to 7,006 s each on 16 vCPUs (AMD EPYC, Intel Xeon).", "r²SCAN+rVV10 force constants in VASP, 2 runs (98 to 102 atoms): 483 to 1,043 s each on 16 vCPUs (AMD EPYC)."]}